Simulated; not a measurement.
{"formula": "RuI2Br", "space_group": "Ama2", "property": "Bader charges", "method": {"name": "r²SCAN+rVV10, with Bader's analysis of the density", "program": "our DFT code", "known_error": "In our tests on over 100 crystals, our DFT code's and VASP's mean charges of an element differed by 0.01 e in the median, and by about 0.3 e at most, in perchlorates, where our DFT code's match a calculation with all the electrons."}, "notes": ["Sites are numbered by element in the order of the structure's list, and are given only where an element's atoms differ by 0.05 e or more.", "A Bader charge is not an oxidation state: in a salt it's usually smaller, and in an alloy it also counts how the atoms share the space.", "Our own script averages the atoms' charges, and gives any maximum of the density on a bond between two like atoms of a non-metal or metalloid to those atoms.", "Electrons between the atoms, as in an electride, count as an atom's unless the density has a maximum there.", "The values leave out spin–orbit coupling.", "The remaining notes are on the crystal's structure and ground state.", "Without a U, r²SCAN+rVV10 can turn an insulating oxide or halide with moments into a metal.", "The magnetic orders were compared without spin–orbit coupling, which is strong on Ru, and can change which is lowest.", "r²SCAN+rVV10 can give a metal moments that are too large, or that the real one lacks, and can choose the wrong order."], "caution": "The crystal's structure or ground state is in some doubt; see the notes after the results.", "structure": {"cell": {"a": 6.306, "b": 6.782, "c": 11.607}, "sites": [["Ru", "4a", 0, 0, 0], ["I", "4b", 0.25, 0.157, 0.1582], ["I", "4b", 0.25, 0.1804, 0.4973], ["Br", "4b", 0.25, 0.1431, 0.849]], "relaxed_in": "r²SCAN+rVV10", "starting_structure": "a calculated one from the Open Quantum Materials Database"}, "values": {"mean_charges_e": {"Ru": 0.6, "I": -0.11, "Br": -0.37}, "charges_of_unlike_sites_e": {"I1": -0.09, "I2": -0.14}, "mean_basin_volumes_Å3": {"Ru": 15.4, "I": 38.2, "Br": 32.2}}, "ground_state": {"method": "r²SCAN+rVV10", "program": "our DFT code", "energy_above_hull_meV_per_atom": 11, "magnetic_order": "ferromagnetic"}, "notes_on_the_results": {"notes": ["The remaining notes are on the crystal's structure and ground state.", "A distortion to a lower symmetry shifts atoms by up to 0.06 Å, which is averaged out in the structure that is given."]}, "run_times": {"this_property": ["Our DFT code, r²SCAN+rVV10 single point with Bader charges (16 atoms, 180 k-points, spin-polarised): 4.7 min on 16 vCPUs (Intel Xeon)."]}}